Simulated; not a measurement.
{"formula": "La2NbIr4Si3", "space_group": "P-4m2", "property": "Bader charges", "method": {"name": "r²SCAN, with Bader's analysis of the density", "program": "our DFT code", "known_error": "In our tests on over 100 crystals, our DFT code's and VASP's mean charges of an element differed by 0.01 e in the median, and by about 0.3 e at most, in perchlorates, where our DFT code's match a calculation with all the electrons."}, "notes": ["Sites are numbered by element in the order of the structure's list, and are given only where an element's atoms differ by 0.05 e or more.", "A Bader charge is not an oxidation state: in a salt it's usually smaller, and in an alloy it also counts how the atoms share the space.", "Our own script averages the atoms' charges, and gives any maximum of the density on a bond between two like atoms of a non-metal or metalloid to those atoms.", "Electrons between the atoms, as in an electride, count as an atom's unless the density has a maximum there.", "The values leave out spin–orbit coupling."], "caution": "The crystal's structure or ground state is in some doubt; see the notes after the results.", "structure": {"cell": {"a": 4.195, "c": 10.372}, "sites": [["La", "2g", 0, 0.5, 0.2555], ["Nb", "1a", 0, 0, 0], ["Ir", "1c", 0.5, 0.5, 0.5], ["Ir", "1d", 0, 0, 0.5], ["Ir", "2g", 0, 0.5, 0.8603], ["Si", "1b", 0.5, 0.5, 0], ["Si", "2g", 0, 0.5, 0.6222]], "relaxed_in": "r²SCAN", "starting_structure": "a calculated one from the Alexandria database"}, "values": {"mean_charges_e": {"La": 1.58, "Nb": 1.2, "Ir": -1.56, "Si": 0.64}, "charges_of_unlike_sites_e": {"Ir1": -1.34, "Ir2": -1.37, "Ir3": -1.77, "Si1": 0.3, "Si2": 0.8}, "mean_basin_volumes_Å3": {"La": 19.7, "Nb": 14.1, "Ir": 22.9, "Si": 12.6}}, "ground_state": {"method": "r²SCAN", "program": "our DFT code", "energy_above_hull_meV_per_atom": 20, "magnetic_order": "ferromagnetic", "kind_of_order_is_decided_in_this_method": false}, "notes_on_the_results": {"notes": ["The remaining notes are on the crystal's structure and ground state.", "The magnetic order is undecided, since the lowest states are too close to rank with confidence. DFT often gives a metal weak moments that the real one lacks, so this one's may not be real.", "The moments vanish in a run with spin–orbit coupling, so the magnetic order that is given may exist only without it."]}, "run_times": {"this_property": ["Our DFT code, r²SCAN single point with Bader charges (10 atoms, 486 k-points, spin-polarised): 54 s on 16 vCPUs (AMD EPYC)."]}}